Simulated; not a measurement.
{"property": "binding of a point defect to a dislocation", "host": "ZnO", "host_structure": "wurtzite", "dislocation": "perfect basal screw dislocation", "burgers_vector": "1/3⟨11-20⟩, 3.24 Å long", "line": "⟨11-20⟩", "form": "shuffle set, in the middle of a six-membered ring (rings as seen along the line)", "defect": "Te in place of O", "series": ["Substitutes for O, and its vacancy, at the perfect basal screw dislocation (shuffle set) in ZnO, by defect", "Te in place of O at the dislocations of ZnO, by dislocation"], "definition": "The defect's energy in the perfect crystal less that at its best place found at the core, each over the same cell without it, so that a positive value means attraction. The defect is defined by the atoms added and removed, and may take any shape. The main value has the Fermi level at the middle of each method's own gap, and on each side the charge that HSE06 makes stable there, among those found. The cores' own bands keep their filling.", "cell": "A periodic cell of 576 atoms, 12.9 Å long along the line, has two straight dislocations of opposite sign. Each lies 16 Å from the nearest other, and the cell was strained to cancel its mean stress, except along the line. They were begun undissociated, and the cell is too small for widely split partials. One dislocation takes the defect.", "method": "Plane-wave PAW DFT in our DFT code, at 0 K, with no vibrations or spin–orbit coupling. Every run has a cutoff of 330 eV (the middle of its fade, and below the program's default for many elements) and Gaussian smearing of 0.01 eV. r²SCAN relaxed the structures, at its own lattice. The values in HSE06 and a dielectric-dependent r²SCAN hybrid (23.0% exact exchange, which is 1/ε∞ in r²SCAN) are single points on those. Each supercell's energy follows our DFT code's search for lower electronic states, magnetic ones included. The reference is a perfect supercell of 576 atoms with the same length along the line. Forces are under 0.02 eV/Å, at the k-point (¼, ¼, ¼). Charged cells have Kumagai and Oba's correction, with r²SCAN's static permittivity (a mean of 9.1), and the two cells are aligned by the potential at the atoms farthest from the cores. A charge counts only where our own test finds its carriers bound to the defect, and not spread through the cell or along a core. A carrier that only a hybrid's own relaxation would trap is missed.", "search": "At the core the learned potential PET-MAD made 58 relaxations, from unlike sites and from random leaps. At each charge of the main search another learned potential relaxed 38 starts. DFT relaxed 22 structures: the lowest of those and some sites picked for their strain or bonding, and at other charges its own lowest. The perfect crystal was searched likewise, with 6 in DFT.", "known_errors": "This kind of calculation missed its small check against measurements. In Si, r²SCAN binds neutral O 44% and neutral B 90% more strongly than measured, and neutral Au 53% more weakly, though measurements average over sites. A weaker check of sites, mostly against images of nitride alloys, passed with 9 of 10: in eight cases in GaN, AlN and diamond (four from one experiment) r²SCAN puts the solute on the observed side of the core, as its size alone would, and in GaN it picks the dislocation that gathers more Al, but not the one that gathers more Mg. Binding energies in other hosts, and the charge levels, are unchecked. In 15 repeats, a cell with 1.8 times the atoms changed r²SCAN's binding by 0.025 eV (3%) on average, and by up to 0.08 eV (20%) for a charged dopant in GaAs. In 5, a longer line changed it by 0.016 eV (1%) on average. In 29 random cases, two searches from different seeds, one twice as wide and neither with exchanges of atoms, gave main values within 0.05 eV in 25. For a vacancy and an interstitial in SiC they differed by 0.6 and 0.7 eV (19 and 66%). In 6 cases the energy at some charge differed by over 0.1 eV, so the other charges and the levels are less sure. On 67 bindings in 14 semiconductors, r²SCAN in VASP differed by 0.024 eV (2%) on average, and at most by 0.18 eV (43%), for Cu in InP. That leaves out five in which VASP ended in another spin state, and those in which it gave no value. In 58 tests of r²SCAN, PBEsol and RPBE on small cells, these settings gave forces within 0.5% of those at 600 eV with the default cores.", "doubts": ["Some of these results are doubtful; see the notes after them."], "charge": {"at_the_core": 2, "in_the_perfect_crystal": 0}, "binding_energy_eV": {"r²SCAN": 0.59, "HSE06": 1.2, "dielectric-dependent r²SCAN hybrid": 1.16}, "by_charge": {"+3": {"r²SCAN at the core": "2 O at 2.09–2.13 Å, 1.0 μB, and metastable, as freeing carriers to a band gains 0.25 eV", "r²SCAN in the perfect crystal": "not calculated"}, "+2": {"r²SCAN at the core": "1 O at 2.05 Å, 0.0 μB", "r²SCAN in the perfect crystal": "1 O + 3 Zn at 2.12–2.63 Å, 0.0 μB, and metastable, as freeing carriers to a band gains 0.22 eV"}, "+1": {"r²SCAN at the core": "4 Zn + 2 O at 2.55–3.04 Å, 1.0 μB", "r²SCAN in the perfect crystal": "4 Zn at 2.51–2.58 Å, 1.0 μB", "binding_eV": {"r²SCAN": 1.15, "HSE06": 1.38}}, "0": {"r²SCAN at the core": "6 Zn + 2 O at 2.53–3.13 Å, 0.0 μB", "r²SCAN in the perfect crystal": "4 Zn at 2.47–2.50 Å, 0.0 μB", "binding_eV": {"r²SCAN": 0.81, "HSE06": 0.95}}}, "charge_levels": {"about": "Transitions between the charges that count, in eV above the perfect crystal's valence edge, so with no shallow, hydrogen-like ones. HSE06 has only the charges that r²SCAN makes stable, or nearly so, in or near its gap, at the core or in the crystal. The core's are given only within the window in which the clean core stays neutral, as judged by the clean array's bands and by opening a bond to trap two carriers, with like trials of one.", "r²SCAN": {"crystal's_gap": 1.26, "in_the_perfect_crystal": {"+1/0": 0.18}, "window": [0.01, 1.19], "at_the_core": {"+2/0": 0.52}, "binding_eV_with_the_Fermi_level_at_the_window's_ends": [1.67, 0.81]}, "HSE06": {"crystal's_gap": 2.54, "in_the_perfect_crystal": {"+2/+1": 0.82, "+1/0": 0.85}, "window": [0.03, 2.46], "at_the_core": {"+3/+2": 0.54, "+2/0": 1.39}, "binding_eV_with_the_Fermi_level_at_the_window's_ends": [2.58, 0.95]}}, "by_place": {"about": "r²SCAN's binding at each unlike place that it relaxed, with the charge 0 there and in the perfect crystal.", "columns": ["x from the core's middle (Å)", "y", "the clean site's volume (% over the crystal's)", "nearest atoms", "binding (eV)"], "rows": [[0.8, 1.0, 0.6, "6 Zn + 2 O at 2.53–3.13 Å", 0.81], [-1.1, -1.2, -0.6, "4 Zn + 2 O at 2.52–3.12 Å", 0.81], [1.7, -1.2, -2.6, "4 Zn + 2 O at 2.52–3.12 Å", 0.79], [-0.9, -1.5, -0.6, "5 Zn + 2 O at 2.53–3.09 Å", 0.74], [7.4, 8.8, -0.3, "4 Zn at 2.47–2.50 Å", -0.04, "between the dislocations"]]}, "structures_in_r²SCAN": {"about": "Of the main states. Atoms are given in Å from the guest, with z along the line, and at the core y normal to (0001). The crystal's nearest neighbours are 1.97 Å apart. A Löwdin charge depends on its basis, and suits only a comparison of the two places.", "clean_core": {"period_ang": 3.24, "in_6.47_ang_of_line": {"rings_of_3_4_5_or_7_atoms": {}, "atoms_without_their_four_usual_neighbours": {}}, "shortest_and_longest_bonds_ang": {"Zn–O": [1.96, 2.06]}, "least_and_greatest_bond_angle_deg": [88, 132]}, "at_the_core": {"ang_from_the_core's_middle": 1.5, "clean_site's_Voronoi_volume_percent_over_the_crystal's": -0.6, "clean_site's_neighbours": {"Zn": 4}, "electron's_potential_energy_at_the_clean_site_over_the_far_atoms'_eV": 0.09, "ang_off_its_site": 0.84, "host_atoms_that_moved_over_0.3_bonds": 2, "Lowdin_charge_e": -0.11, "moment_added_to_the_cell_muB": 0.0, "charge_correction_eV": 0.36, "atoms": ["Te 0.00 0.00 0.00", "O -0.53 1.97 0.16", "Zn -0.93 0.08 -2.40", "Zn 2.49 0.06 0.73", "Zn -1.04 -0.03 2.45", "O -2.61 -0.69 1.33", "Zn 0.40 2.66 -1.62", "Zn 0.44 2.58 1.88", "Zn 0.31 -3.22 0.08", "O 2.23 1.97 1.31", "O 3.16 -0.70 -0.98", "Zn 2.17 -0.06 -2.61", "Zn -3.41 -0.11 -0.45", "O 2.15 1.88 -2.01", "O -2.65 -0.74 -2.19"]}, "in_the_perfect_crystal": {"nearest_atoms": "4 Zn at 2.47–2.50 Å", "ang_off_its_site": 0.08, "host_atoms_that_moved_over_0.3_bonds": 1, "Lowdin_charge_e": -1.0, "moment_added_to_the_cell_muB": 0.0, "relaxation_volume_from_the_cell's_pressure_ang3": 20.9, "atoms": ["Te 0.00 0.00 0.00", "Zn 1.18 0.89 -1.99", "Zn 1.18 0.89 1.99", "Zn -2.31 0.89 0.00", "Zn 0.01 -2.50 0.00", "Zn 0.01 3.24 0.00", "O -1.96 -2.70 0.00", "O 1.00 -2.70 1.70", "O 1.00 -2.70 -1.70", "O 0.03 0.08 3.36", "O 0.02 0.08 -3.36", "O -2.94 0.09 1.68", "O -2.94 0.09 -1.68", "O 2.95 0.08 1.70", "O 2.95 0.09 -1.70", "O -1.95 2.82 0.00", "O 1.00 2.82 -1.69", "O 0.99 2.82 1.69"]}}, "notes_on_the_results": {"doubts": ["Atoms over two bonds from the defect moved by up to 0.7 Å, so the core has shifted or been rebuilt, and the value holds for one defect in each 13 Å of line."]}, "run_times": ["r²SCAN relaxation of the host alone in the dipole's cell, with a search for lower electronic states, in our DFT code (576 atoms): 30 s on one H100.", "a search of a defect's sites and shapes, with the learned potential PET-MAD, 2 runs (576 atoms): 286 to 378 s each on 16 vCPUs (AMD EPYC 9755).", "r²SCAN relaxation of the defect in the dipole's cell, with a search for lower electronic states, in our DFT code, 22 runs (576 atoms): 31 to 111 s each on one H100.", "relaxations with a learned potential, and not DFT, 9 runs (576 atoms): 5 to 18 s each on one shared H100.", "r²SCAN relaxation of the host after the guest has left, in the dipole's cell, with a search for lower electronic states, in our DFT code, 6 runs (576 atoms): 32 to 42 s each on one H100.", "HSE06 single point of the defect in the dipole's cell, with a search for lower electronic states, in our DFT code, 5 runs (576 atoms): 65 to 70 s each on one H100.", "HSE06 single point of the host alone in the dipole's cell, with a search for lower electronic states, in our DFT code (576 atoms): 65 s on one H100.", "r²SCAN relaxation of carriers that the clean core traps, in the dipole's cell, with a search for lower electronic states, in our DFT code, 4 runs (576 atoms): 35 to 72 s each on one H100.", "dielectric-dependent r²SCAN hybrid single point of the defect in the dipole's cell, with a search for lower electronic states, in our DFT code (576 atoms): 87 s on one H100.", "dielectric-dependent r²SCAN hybrid single point of the host alone in the dipole's cell, with a search for lower electronic states, in our DFT code (576 atoms): 84 s on one H100.", "r²SCAN relaxation of the host alone in the perfect supercell, with a search for lower electronic states, in our DFT code (576 atoms): 26 s on one H100.", "r²SCAN relaxation of the defect in the perfect supercell, with a search for lower electronic states, in our DFT code, 6 runs (576 atoms): 29 to 165 s each on one H100.", "HSE06 single point of the defect in the perfect supercell, with a search for lower electronic states, in our DFT code, 3 runs (576 atoms): 65 to 89 s each on one H100.", "HSE06 single point of the host alone in the perfect supercell, with a search for lower electronic states, in our DFT code (576 atoms): 68 s on one H100.", "dielectric-dependent r²SCAN hybrid single point of the defect in the perfect supercell, with a search for lower electronic states, in our DFT code (576 atoms): 85 s on one H100.", "dielectric-dependent r²SCAN hybrid single point of the host alone in the perfect supercell, with a search for lower electronic states, in our DFT code (576 atoms): 78 s on one H100."]}